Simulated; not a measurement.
{"formula": "Cu3P11", "space_group": "Cm", "property": "Raman spectrum", "method": {"name": "harmonic modes at Γ, from force constants, Born charges and Raman tensors by perturbation theory in r²SCAN, with Placzek's formula for a powder's areas at 532 nm and 300 K, off resonance", "program": "The DFT code, with our own scripts for the modes, their symmetries and their areas", "known_error": "In our tests on 40 insulators, half of 110 measured Raman lines were met within 1.4%, and nine in ten within 7%; the line of largest area was the one that is measured strongest in 8 of 10 crystals (whose spectra we took from memory), and no efficiency was set against a measured one."}, "notes": ["Strongest means of largest area. Widths aren't calculated, and a narrow line may stand taller.", "Only a few kinds of bond are examined in naming a mode's motion, so it may also stretch others.", "Polar modes are given at their transverse frequencies, with only the Raman area that is scattered within about 15 cm⁻¹ of those. Their longitudinal and oblique waves scatter at other frequencies, and are left out of the lines, the total and the shares.", "Copper's filled 3d levels lie too high in r²SCAN, which often makes the gap far too narrow, so the electrons' response may be several times too large.", "Stability away from Γ wasn't calculated."], "caution": "Some of these results are doubtful; see the notes after them.", "values": {"lines_allowed_by_symmetry": 39, "strongest_line_cm-1": 412, "strongest_line_percent_of_area": 17, "strongest_line_efficiency_1e-9_per_cm_per_sr": 5900, "total_efficiency_1e-9_per_cm_per_sr": 35000, "lines": [{"frequency_cm-1": 79, "symmetry": "A′", "area_percent_of_strongest": 42, "kinetic_energy_and_motion": "Cu 90%"}, {"frequency_cm-1": 100, "symmetry": "A′", "area_percent_of_strongest": 4, "kinetic_energy_and_motion": "Cu 88%"}, {"frequency_cm-1": 108, "symmetry": "A″", "area_percent_of_strongest": 7, "kinetic_energy_and_motion": "P 68%, Cu 32%"}, {"frequency_cm-1": 109, "symmetry": "A′", "area_percent_of_strongest": 4, "kinetic_energy_and_motion": "Cu 83%, P 17%"}, {"frequency_cm-1": 122, "symmetry": "A′", "area_percent_of_strongest": 4, "kinetic_energy_and_motion": "Cu 56%, P 44%"}, {"frequency_cm-1": 126, "symmetry": "A″", "area_percent_of_strongest": 19, "kinetic_energy_and_motion": "Cu 59%, P 41%"}, {"frequency_cm-1": 128, "symmetry": "A″", "area_percent_of_strongest": 5, "kinetic_energy_and_motion": "P 63%, Cu 37%"}, {"frequency_cm-1": 135, "symmetry": "A′", "area_percent_of_strongest": 2, "kinetic_energy_and_motion": "Cu 90%"}, {"frequency_cm-1": 148, "symmetry": "A″", "area_percent_of_strongest": 26, "kinetic_energy_and_motion": "P 94%"}, {"frequency_cm-1": 160, "symmetry": "A′", "area_percent_of_strongest": 2, "kinetic_energy_and_motion": "P 60%, Cu 40%"}, {"frequency_cm-1": 170, "symmetry": "A″", "area_percent_of_strongest": 3, "kinetic_energy_and_motion": "P 58%, Cu 42%"}, {"frequency_cm-1": 179, "symmetry": "A′", "area_percent_of_strongest": 9, "kinetic_energy_and_motion": "P 84%, Cu 16%"}, {"frequency_cm-1": 197, "symmetry": "A″", "area_percent_of_strongest": 7, "kinetic_energy_and_motion": "P 69%, Cu 31%"}, {"frequency_cm-1": 214, "symmetry": "A′", "area_percent_of_strongest": 4, "kinetic_energy_and_motion": "P 74%, Cu 26%; stretches Cu–P"}, {"frequency_cm-1": 243, "symmetry": "A″", "area_percent_of_strongest": 6, "kinetic_energy_and_motion": "P 86%"}, {"frequency_cm-1": 244, "symmetry": "A′", "area_percent_of_strongest": 2, "kinetic_energy_and_motion": "P 95%; stretches Cu–P"}, {"frequency_cm-1": 268, "symmetry": "A″", "area_percent_of_strongest": 19, "kinetic_energy_and_motion": "P 86%"}, {"frequency_cm-1": 269, "symmetry": "A′", "area_percent_of_strongest": 18, "kinetic_energy_and_motion": "P 85%, Cu 15%; stretches Cu–P"}, {"frequency_cm-1": 274, "symmetry": "A″", "area_percent_of_strongest": 23, "kinetic_energy_and_motion": "P 93%"}, {"frequency_cm-1": 274, "symmetry": "A′", "area_percent_of_strongest": 24, "kinetic_energy_and_motion": "P 95%; stretches Cu–P"}, {"frequency_cm-1": 281, "symmetry": "A″", "area_percent_of_strongest": 19, "kinetic_energy_and_motion": "P 82%, Cu 18%; stretches Cu–P"}, {"frequency_cm-1": 293, "symmetry": "A′", "area_percent_of_strongest": 76, "kinetic_energy_and_motion": "P 96%"}, {"frequency_cm-1": 308, "symmetry": "A′", "area_percent_of_strongest": 9, "kinetic_energy_and_motion": "P 96%; stretches Cu–P"}, {"frequency_cm-1": 353, "symmetry": "A′", "area_percent_of_strongest": 31, "kinetic_energy_and_motion": "P 100%; stretches P–P"}, {"frequency_cm-1": 374, "symmetry": "A′", "area_percent_of_strongest": 5, "kinetic_energy_and_motion": "P 98%"}, {"frequency_cm-1": 412, "symmetry": "A″", "area_percent_of_strongest": 24, "kinetic_energy_and_motion": "P 99%; stretches P–P and Cu–P"}, {"frequency_cm-1": 412, "symmetry": "A′", "area_percent_of_strongest": 100, "kinetic_energy_and_motion": "P 100%; stretches P–P"}, {"frequency_cm-1": 416, "symmetry": "A″", "area_percent_of_strongest": 2, "kinetic_energy_and_motion": "P 98%; stretches P–P"}, {"frequency_cm-1": 419, "symmetry": "A′", "area_percent_of_strongest": 8, "kinetic_energy_and_motion": "P 100%; stretches P–P"}, {"frequency_cm-1": 428, "symmetry": "A′", "area_percent_of_strongest": 4, "kinetic_energy_and_motion": "P 100%; stretches P–P"}, {"frequency_cm-1": 438, "symmetry": "A″", "area_percent_of_strongest": 3, "kinetic_energy_and_motion": "P 100%; stretches P–P"}, {"frequency_cm-1": 446, "symmetry": "A″", "area_percent_of_strongest": "<1", "kinetic_energy_and_motion": "P 100%; stretches P–P"}, {"frequency_cm-1": 446, "symmetry": "A′", "area_percent_of_strongest": 21, "kinetic_energy_and_motion": "P 100%; stretches P–P"}, {"frequency_cm-1": 454, "symmetry": "A″", "area_percent_of_strongest": 3, "kinetic_energy_and_motion": "P 100%; stretches P–P"}, {"frequency_cm-1": 459, "symmetry": "A′", "area_percent_of_strongest": 9, "kinetic_energy_and_motion": "P 100%; stretches P–P"}, {"frequency_cm-1": 467, "symmetry": "A′", "area_percent_of_strongest": 5, "kinetic_energy_and_motion": "P 100%; stretches P–P"}, {"frequency_cm-1": 470, "symmetry": "A″", "area_percent_of_strongest": 4, "kinetic_energy_and_motion": "P 100%; stretches P–P"}, {"frequency_cm-1": 490, "symmetry": "A″", "area_percent_of_strongest": 7, "kinetic_energy_and_motion": "P 100%; stretches P–P"}, {"frequency_cm-1": 498, "symmetry": "A′", "area_percent_of_strongest": 26, "kinetic_energy_and_motion": "P 100%; stretches P–P"}], "optical_modes_by_where_symmetry_allows_them": {"Raman and infrared": "22A′ + 17A″"}, "mean_electronic_permittivity": 12.48}, "structure": {"cell": {"a": 12.616, "b": 7.239, "c": 6.336, "beta": 119.44}, "sites": [["Cu", "2a", 0, 0, 0], ["Cu", "2a", 0.2878, 0, 0.5656], ["Cu", "2a", 0.5789, 0, 0.3892], ["P", "2a", 0.0808, 0, 0.4247], ["P", "2a", 0.4724, 0, 0.9547], ["P", "2a", 0.7988, 0, 0.6075], ["P", "4b", 0.018, 0.2535, 0.5199], ["P", "4b", 0.0679, 0.2624, 0.9092], ["P", "4b", 0.2573, 0.3433, 0.0419], ["P", "4b", 0.3245, 0.2651, 0.4191]], "relaxed_in": "r²SCAN", "starting_structure": "a calculated one from the Open Quantum Materials Database"}, "ground_state": {"method": "r²SCAN", "program": "dft", "energy_above_hull_meV_per_atom": 22, "magnetic_order": "none"}, "notes_on_the_results": {"notes": ["The line at 293 cm⁻¹ is 76% as strong as the strongest, so the calculation's error could make them change places.", "A spectrum might not resolve the strongest and the line at 411.8 cm⁻¹. As one line, they would have an efficiency of 7340 × 10⁻⁹ per cm and steradian, but only vibrations that symmetry makes equal count as one line here.", "In the vibration at 412 cm⁻¹, with the largest move of an atom taken as 0.1 Å, the first-order changes of length include −0.05 to +0.12 Å for P–P (2.18 to 2.27 Å long, and changing most at 2.20) and −0.08 to +0.01 Å for Cu–P (2.25 to 2.53 Å long, and changing most at 2.31).", "For the three strongest lines, the sites with at least 15% of the kinetic energy are: P4 (38%), P7 (23%) and P1 (18%) in the A′ line at 412 cm⁻¹; P6 (22%), P2 (17%) and P7 (15%) in the A′ line at 293 cm⁻¹; Cu1 (78%) in the A′ line at 79 cm⁻¹. An element's sites are numbered in the structure's order.", "With a least direct gap of only 1.28 eV in r²SCAN, the Raman strengths are rough, and in our test a gap of 1.2 eV gave ZnO the wrong strongest line. They grow fast as a gap narrows, so any error in the gap shows in them, and a laser of 2.33 eV that is near the real gap, or above it, gives other strengths, by resonance.", "The remaining notes are on the crystal's structure and ground state.", "At its size, the gap in r²SCAN is typically 20 to 40% too narrow, by our tests, and can be under half the real one."]}, "run_times": {"this_property": ["r²SCAN DFPT Γ-point phonons, permittivity and Born charges with their ground state (14 atoms, 105 k-points, 340-point k-mesh for the density and further k-points of its own for the field's response): 4.1 min on 16 vCPUs (Intel Xeon).", "r²SCAN DFPT Raman tensors and χ⁽²⁾ with their ground state (14 atoms, 4×4×4 k-mesh, 252-point k-mesh for the density and further k-points of its own for the field's response): 7.1 min on 16 vCPUs (Intel Xeon).", "Together these used 3.0 vCPU-hours."]}}